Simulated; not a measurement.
{"formula": "MgPuS2", "space_group": "P-3m1", "property": "magnetic ground state among collinear orders", "method": {"name": "r²SCAN", "program": "dft", "known_error": "On compounds of Ce, Yb and the actinides in our tests, it told rightly whether a magnet has a net moment or is an antiferromagnet in 29 of 41, and gave moments to 30 of 43 that have no magnetic order."}, "notes": ["The moments are spins alone, and a site's is that within a sphere whose radius is about 0.4 of its atom's shortest bond.", "A label such as Pu1 counts that element's sites, in the structure's order.", "The values with spin–orbit coupling rest on a further run, with no atom moved and the spins started along c. All the others leave it out. A small change in an actinide's spin doesn't show that the coupling matters little.", "A partly filled 5f shell has several states in r²SCAN, and a calculation can end in one that is up to 0.1 eV per atom above the lowest, with another gap and another ranking of the magnetic orders. In our tests, r²SCAN's volumes for metals with moments on plutonium ran from 6% too small to 10% too large.", "The moments on plutonium are the spins alone, without the orbital moment, which opposes the spin and is usually as large or larger. The real moments on plutonium, and their order, may be quite different, and in many such metals they vanish. With five 5f electrons plutonium's real moment is about 1 μB at most, and with six it is zero, so a larger spin here doesn't mean a larger real moment.", "The fillings of the 5f orbitals in these states weren't compared, so some of the difference between them may not be a coupling of the spins.", "The ground state's two gaps alone don't show whether spin–orbit coupling has inverted the bands.", "r²SCAN can give a metal moments that are too large, or that the real one lacks, and can choose the wrong order."], "caution": "Some of these results are doubtful; see the notes after them.", "structure": {"cell": {"a": 3.765, "c": 19.542}, "sites": [["Mg", "1a", 0, 0, 0], ["Mg", "2d", "1/3", "2/3", 0.1521], ["Pu", "1b", 0, 0, 0.5], ["Pu", "2d", "1/3", "2/3", 0.6779], ["S", "2c", 0, 0, 0.2265], ["S", "2d", "1/3", "2/3", 0.4108], ["S", "2d", "1/3", "2/3", 0.924]], "relaxed_in": "r²SCAN", "starting_structure": "a calculated one from the Alexandria database"}, "values": {"magnetic_order": "ferrimagnetic", "kind_of_order_is_decided_in_this_method": false, "net_moment_μB_per_formula_unit": 1.99, "magnetisation_T": 0.29, "site_moments_μB": {"Pu1": -4.81, "Pu2": 4.93}, "spin_polarisation_at_fermi_level_percent": -34, "with_spin_orbit": {"sizes_of_spin_moments_μB": {"Pu": {"from": 4.57, "to": 4.72}}, "net_spin_moment_μB_per_formula_unit": 1.94}, "without_it_on_the_same_k_points": {"sizes_of_spin_moments_μB": {"Pu": {"from": 4.81, "to": 4.93}}, "net_spin_moment_μB_per_formula_unit": 1.99}, "list_of_orders": [{"order": "spins opposed in none of the Pu1–Pu1 pairs at 3.82 Å, all of the Pu1–Pu2 pairs at 4.07 Å, all at 5.58 Å and all of the Pu2–Pu2 pairs at 12.67 Å", "energy_meV_per_magnetic_atom": -71}, {"order": "the ground state's order (spins opposed in none of the Pu1–Pu1 pairs at 3.82 Å, all of the Pu1–Pu2 pairs at 4.07 Å, all at 5.58 Å and none of the Pu2–Pu2 pairs at 12.67 Å)", "energy_meV_per_magnetic_atom": -71}, {"order": "spins opposed in none of the Pu1–Pu1 pairs at 3.82 Å, half of the Pu1–Pu2 pairs at 4.07 Å, half at 5.58 Å and all of the Pu2–Pu2 pairs at 12.67 Å", "energy_meV_per_magnetic_atom": -30}, {"order": "parallel spins", "energy_meV_per_magnetic_atom": 0}]}, "ground_state": {"method": "r²SCAN", "program": "dft", "energy_above_hull_meV_per_atom": 37}, "notes_on_the_results": {"notes": ["By their coarse meshes of k-points, the list's energies can be several meV off.", "The polarisation is averaged over about 0.1 eV, and is negative since it favours the minority spin.", "One spin's valence bands overlap the other's conduction bands, or nearly do, so the crystal isn't a half-metal. For that and for its polarisation, the Fermi level is found with no smearing, since smearing would put it beyond both of those edges.", "The magnetic order is undecided, since the lowest states are too close to rank with confidence. One of them has opposed spins and no net moment, and the values are for another. Spins are parallel out to 3.76 Å, and opposed in all of the Pu1–Pu2 pairs at 4.10 Å and in all at 5.57 Å. The pairs that S bridges at over 140° are Pu–S–Pu at 5.57 Å (180°), all opposed.", "This is the lowest state found from nine collinear starts. The list's distances and energies, per Pu, are from rougher runs with fewer k-points, on the structure relaxed from parallel spins. With the two compared states relaxed and with the full k-points, this state lies 84 meV per Pu below parallel spins. The list leaves out further states, from 0.0 up.", "The minority spin has a gap of 0.27 eV, with the Fermi level within 0.05 eV of its upper edge. DFT can miss strong correlation in the 5f bands of plutonium, so the real states at the Fermi level may be quite different.", "The ground state's bands, in r²SCAN, touch or overlap only slightly, and that functional can close a real gap."]}}